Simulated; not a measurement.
{"formula": "In2CrF6", "space_group": "P-1", "property": "band gap", "method": {"name": "HSE06, without phonons or spin–orbit coupling", "program": "dft", "known_error": "In our tests on 44 magnetic insulators of 3d metals, HSE06 missed the measured gap, mostly an edge of absorption, by 0.7 eV on average, and was usually too wide."}, "notes": ["Whether the gap is direct is judged in the zone of the magnetic cell, which is twice as large as the crystal's primitive cell and folds its bands.", "Excitations within a partly filled d shell can absorb light far below this gap.", "HSE06 with spin–orbit coupling isn't set up here for magnets.", "Spin–orbit coupling, which is left out, may change this gap.", "The remaining notes are on the crystal's structure and ground state.", "r²SCAN+U can choose the wrong magnetic order, or give one to a crystal that really has none."], "values": {"band_gap_eV": 2.51, "gap_type": "indirect", "least_direct_gap_eV": 2.68, "band_gap_with_spin_orbit_eV": null, "sizes_of_the_largest_moments_within_atomic_spheres_μB": {"Cr": 3.13}}, "structure": {"cell": {"a": 5.263, "b": 5.101, "c": 5.265, "alpha": 102.16, "beta": 95.75, "gamma": 85.65}, "sites": [["In", "2i", 0.3381, 0.3259, 0.5509], ["Cr", "1a", 0, 0, 0], ["F", "2i", 0.0373, 0.7324, 0.6607], ["F", "2i", 0.1711, 0.2736, 0.8737], ["F", "2i", 0.3687, 0.9448, 0.2792]], "relaxed_in": "r²SCAN+U (U = 1 eV on Cr)", "starting_structure": "a calculated one from the Alexandria database"}, "ground_state": {"method": "r²SCAN+U", "program": "dft", "energy_above_hull_meV_per_atom": 48, "band_gap_eV": 1.19, "magnetic_order": "antiferromagnetic"}, "run_times": {"this_property": ["HSE06 single point with band energies (18 atoms, 30 k-points, bands at 6 k-points, spin-polarised): 45 s on 16 vCPUs (AMD EPYC)."]}}